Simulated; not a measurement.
{"formula": "BaMgRhAl2", "space_group": "P4/mmm", "property": "magnetic ground state among collinear orders", "method": {"name": "r²SCAN", "program": "dft", "known_error": "On metals with no moment on V to Ni or in an f shell in our tests, it told rightly whether a magnet has a net moment or is an antiferromagnet in 4 of 7, gave moments to 7 of 18 that have no magnetic order, and made weak magnets' moments several times too large. Its competing phases and elements may have used any of our builds. Put on one zero, their energies agreed within 0.13 meV per atom in nine of ten, but about one magnetic run in fifty ended in another state."}, "notes": ["The moments are spins alone, and a site's is that within a sphere whose radius is about 0.4 of its atom's shortest bond."], "caution": "Some of these results are doubtful; see the notes after them.", "structure": {"cell": {"a": 4.827, "c": 5.061}, "sites": [["Ba", "1a", 0, 0, 0], ["Mg", "1c", 0.5, 0.5, 0], ["Rh", "1d", 0.5, 0.5, 0.5], ["Al", "2e", 0, 0.5, 0.5]], "relaxed_in": "r²SCAN", "starting_structure": "a calculated one from the Alexandria database"}, "values": {"magnetic_order": "ferromagnetic", "kind_of_order_is_decided_in_this_method": false, "net_moment_μB_per_formula_unit": 0.72, "magnetisation_T": 0.071, "site_moments_μB": {"Ba": 0.12, "Rh": 0.16}, "spin_polarisation_at_fermi_level_percent": -26, "list_of_orders": [{"order": "parallel spins", "energy_meV_per_magnetic_atom": 0}, {"order": "no moments", "energy_meV_per_magnetic_atom": 22}]}, "ground_state": {"method": "r²SCAN", "program": "dft", "energy_above_hull_meV_per_atom": 84}, "notes_on_the_results": {"notes": ["A rougher run with slight opposed spins ended close enough in energy to parallel spins that those may not be the lowest, so the kind of order isn't decided.", "By their coarse meshes of k-points, the list's energies can be several meV off.", "The polarisation is averaged over about 0.1 eV, and is negative since it favours the minority spin.", "DFT often gives a metal weak moments that the real one lacks, so this one's may not be real.", "This is the lowest state found from eight collinear starts. The list's distances and energies, per Rh, are from rougher runs with fewer k-points, on the structure relaxed from parallel spins. With the full k-points, and relaxed only where that promised a gain, the best other state lies 25 meV per Rh higher. Most of the moment lies outside the spheres of the atoms that count as magnetic, so these energies aren't couplings between those atoms' spins. One rougher run, whose opposed spins are slight within the atomic spheres, ended 9.7 meV per Rh above parallel spins, and isn't counted among the other states. So parallel spins may lead by less or not at all."]}}